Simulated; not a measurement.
{"property": "binding of a point defect to a dislocation", "host": "AlN", "host_structure": "wurtzite", "dislocation": "threading mixed (a+c) dislocation", "burgers_vector": "1/3⟨11-23⟩, 5.87 Å long", "line": "[0001]", "glide_plane": "{1-100}", "form": "a bonding that the learned potential proposed, split or spread over 8 Å", "defect": "interstitial Ni", "series": ["Interstitials at the threading mixed (a+c) dislocation in AlN, by defect", "Interstitial Ni at the dislocations of AlN, by dislocation"], "definition": "The defect's energy in the perfect crystal less that at its best place found at the core, each over the same cell without it, so that a positive value means attraction. The defect is defined by the atoms added and removed, and may take any shape. The main value has the Fermi level at the middle of each method's own gap, and on each side the charge that HSE06 makes stable there, among those found. The cores' own bands keep their filling.", "cell": "A periodic cell of 672 atoms, 10.0 Å long along the line, has two straight dislocations of opposite sign. Each lies 17 Å from the nearest other, and the cell was strained to cancel its mean stress, except along the line. One dislocation takes the defect.", "method": "Plane-wave PAW DFT in our DFT code, at 0 K, with no vibrations or spin–orbit coupling. Every run has a cutoff of 330 eV (the middle of its fade, and below the program's default for many elements) and Gaussian smearing of 0.01 eV. r²SCAN relaxed the structures, at its own lattice. The values in HSE06 and a dielectric-dependent r²SCAN hybrid (23.6% exact exchange, which is 1/ε∞ in r²SCAN) are single points on those. Each supercell's energy follows our DFT code's search for lower electronic states, magnetic ones included. The reference is a perfect supercell of 672 atoms with the same length along the line. Forces are under 0.02 eV/Å, at the k-point (¼, ¼, ¼). Charged cells have Kumagai and Oba's correction, with r²SCAN's static permittivity (a mean of 8.2), and the two cells are aligned by the potential at the atoms farthest from the cores. A charge counts only where our own test finds its carriers bound to the defect, and not spread through the cell or along a core. A carrier that only a hybrid's own relaxation would trap is missed.", "search": "At the core the learned potential PET-OMat made 96 relaxations, from unlike hollows and other places and from random leaps. At each charge of the main search another learned potential relaxed 76 starts. In 272 more in all, the interstitial had changed places with a near atom. DFT relaxed 26 structures: the lowest of those, and at other charges its own lowest. The perfect crystal was searched likewise, with 19 in DFT.", "known_errors": "This kind of calculation missed its small check against measurements. In Si, r²SCAN binds neutral O 44% and neutral B 90% more strongly than measured, and neutral Au 53% more weakly, though measurements average over sites. A weaker check of sites, mostly against images of nitride alloys, passed with 9 of 10: in eight cases in GaN, AlN and diamond (four from one experiment) r²SCAN puts the solute on the observed side of the core, as its size alone would, and in GaN it picks the dislocation that gathers more Al, but not the one that gathers more Mg. Binding energies in other hosts, and the charge levels, are unchecked. In 15 repeats, a cell with 1.8 times the atoms changed r²SCAN's binding by 0.025 eV (3%) on average, and by up to 0.08 eV (20%) for a charged dopant in GaAs. In 5, a longer line changed it by 0.016 eV (1%) on average. In 29 random cases, two searches from different seeds, one twice as wide and neither with exchanges of atoms, gave main values within 0.05 eV in 25. For a vacancy and an interstitial in SiC they differed by 0.6 and 0.7 eV (19 and 66%). In 6 cases the energy at some charge differed by over 0.1 eV, so the other charges and the levels are less sure. On 67 bindings in 14 semiconductors, r²SCAN in VASP differed by 0.024 eV (2%) on average, and at most by 0.18 eV (43%), for Cu in InP. That leaves out five in which VASP ended in another spin state, and those in which it gave no value. In 58 tests of r²SCAN, PBEsol and RPBE on small cells, these settings gave forces within 0.5% of those at 600 eV with the default cores.", "doubts": ["Some of these results are doubtful; see the notes after them."], "charge": {"at_the_core": 0, "in_the_perfect_crystal": 1}, "binding_energy_eV": {"r²SCAN": 5.1, "HSE06": 4.41, "dielectric-dependent r²SCAN hybrid": 4.6}, "by_charge": {"+2": {"r²SCAN at the core": "3 N at 1.86–1.93 Å, 2.0 μB", "r²SCAN in the perfect crystal": "6 N + 6 Al at 2.05–2.55 Å, 2.0 μB", "binding_eV": {"r²SCAN": 3.95, "HSE06": 3.57}}, "+1": {"r²SCAN at the core": "3 N + 1 Al at 1.91–2.34 Å, 1.0 μB", "r²SCAN in the perfect crystal": "4 N + 6 Al at 1.97–2.39 Å, 1.0 μB", "binding_eV": {"r²SCAN": 4.45, "HSE06": 3.99}}, "0": {"r²SCAN at the core": "3 N + 1 Al at 1.87–2.16 Å, 0.0 μB", "r²SCAN in the perfect crystal": "3 N + 6 Al at 1.94–2.40 Å, 0.0 μB", "binding_eV": {"r²SCAN": 4.78, "HSE06": 4.63}}, "−1": {"r²SCAN at the core": "2 N + 1 Al at 1.88–2.25 Å, 1.0 μB", "r²SCAN in the perfect crystal": "3 N + 6 Al at 1.96–2.31 Å, 1.0 μB", "binding_eV": {"r²SCAN": 7.09, "HSE06": 6.98}}, "−2": {"r²SCAN at the core": "2 N + 3 Al at 1.96–2.38 Å, 0.0 μB", "r²SCAN in the perfect crystal": "3 N + 6 Al at 2.00–2.39 Å, 0.0 μB", "binding_eV": {"r²SCAN": 9.1, "HSE06": 8.93}}}, "charge_levels": {"about": "Transitions between the charges that count, in eV above the perfect crystal's valence edge, so with no shallow, hydrogen-like ones. HSE06 has only the charges that r²SCAN makes stable, or nearly so, in or near its gap, at the core or in the crystal. The core's are given only within the window in which the clean core stays neutral, as judged by the clean array's bands and by opening or forming a bond to trap two carriers, with like trials of one. Here it's narrowed by a deeper trap, which separate runs found by relaxing a guest's charged form without the guest.", "r²SCAN": {"crystal's_gap": 4.91, "in_the_perfect_crystal": {"+2/+1": 1.43, "+1/0": 2.13, "0/−2": 4.86}, "window": [0.9, 3.23], "at_the_core": {"+2/+1": 0.93, "+1/0": 1.8, "0/−1": 2.6, "−1/−2": 2.79}, "binding_eV_with_the_Fermi_level_at_the_window's_ends": [3.95, 5.85]}, "HSE06": {"crystal's_gap": 5.59, "in_the_perfect_crystal": {"+2/+1": 1.9, "+1/0": 3.02, "0/−2": 5.52}, "window": [1.35, 3.78], "at_the_core": {"+2/+1": 1.48, "+1/0": 2.37, "0/−1": 3.3, "−1/−2": 3.45}, "binding_eV_with_the_Fermi_level_at_the_window's_ends": [3.57, 5.45]}}, "by_place": {"about": "r²SCAN's binding at each unlike place that it relaxed, with the charge 0 there and in the perfect crystal.", "columns": ["x from the core's middle (Å)", "y", "the clean site's volume (% over the crystal's)", "nearest atoms", "binding (eV)"], "rows": [[0.6, -3.9, 10.2, "3 N + 1 Al at 1.87–2.16 Å", 4.78], [0.5, -3.9, 10.2, "3 N + 1 Al at 1.90–2.31 Å", 4.74], [-0.3, -2.7, 10.8, "3 N + 2 Al at 1.91–2.38 Å", 4.34], [-0.5, -3.2, 11.5, "2 N at 1.82–1.87 Å", 4.25], [-0.7, -3.8, 10.5, "3 N + 1 Al at 1.87–2.14 Å", 4.2], [-0.5, -3.1, 11.9, "2 N at 1.81–1.85 Å", 4.14], [1.2, -3.6, 9.9, "3 N + 1 Al at 1.86–2.13 Å", 3.95], [0.5, -2.4, 9.1, "3 N + 2 Al at 1.93–2.36 Å"]]}, "structures_in_r²SCAN": {"about": "Of the main states. Atoms are given in Å from the guest, with z along the line, and at the core y normal to {1-100}. The crystal's nearest neighbours are 1.89 Å apart. An interstitial's clean site is the six nearest atoms of the clean cell. A Löwdin charge depends on its basis, and suits only a comparison of the two places.", "clean_core": {"period_ang": 4.98, "in_4.98_ang_of_line": {"rings_of_3_4_5_or_7_atoms": {"4": 2}, "atoms_without_their_four_usual_neighbours": {"Al bonded to 3 N": 2, "N bonded to 3 Al": 2}}, "shortest_and_longest_bonds_ang": {"Al–N": [1.78, 2.21]}, "least_and_greatest_bond_angle_deg": [82, 145]}, "at_the_core": {"ang_from_the_core's_middle": 4.0, "side": "away from the extra half-plane (stretched)", "clean_site's_Voronoi_volume_percent_over_the_crystal's": 10.2, "electron's_potential_energy_at_the_clean_site_over_the_far_atoms'_eV": -0.43, "nearest_atoms": "3 N + 1 Al at 1.87–2.16 Å", "host_atoms_that_moved_over_0.3_bonds": 4, "Lowdin_charge_e": 0.79, "moment_added_to_the_cell_muB": 0.0, "atoms": ["Ni 0.00 0.00 0.00", "N 1.44 1.18 0.11", "N -0.55 0.11 1.91", "N -0.88 -1.68 -1.02", "Al -1.26 0.20 -1.74", "Al 1.34 1.07 -1.73", "Al 0.77 -2.66 -0.10", "Al 2.75 -0.04 0.45", "Al -0.75 -1.77 2.23", "N 2.44 -1.79 -0.43", "Al -2.40 0.88 1.68", "Al 1.11 0.96 2.78", "Al 1.58 2.87 0.83", "N 0.83 -2.73 1.82"]}, "in_the_perfect_crystal": {"nearest_atoms": "4 N + 6 Al at 1.97–2.39 Å", "host_atoms_that_moved_over_0.3_bonds": 0, "Lowdin_charge_e": 0.86, "moment_added_to_the_cell_muB": 1.0, "guest's_Hirshfeld_moment_muB": 0.79, "charge_correction_eV": 0.06, "atoms": ["Ni 0.00 0.00 0.00", "N -1.64 0.83 0.72", "N 1.64 0.83 0.72", "N 0.00 -1.86 0.71", "Al 0.00 1.80 1.40", "Al -1.69 0.83 -1.28", "Al 1.69 0.83 -1.28", "Al 0.00 -1.95 -1.28", "Al -1.65 -1.02 1.37", "Al 1.65 -1.02 1.37", "N 0.00 1.66 -1.72", "N -1.58 -1.00 -1.80", "N 1.58 -1.00 -1.80"]}}, "notes_on_the_results": {"doubts": ["Atoms over two bonds from the defect moved by up to 0.6 Å, so the core has shifted or been rebuilt, and the value holds for one defect in each 10 Å of line."]}, "run_times": ["r²SCAN relaxation of the host alone in the dipole's cell, with a search for lower electronic states, in our DFT code (672 atoms): 486 s on 16 vCPUs (AMD EPYC).", "a search of a defect's sites and shapes, with the learned potential PET-OMat, 2 runs (672 atoms): 284 to 621 s each on 16 vCPUs (AMD EPYC, Intel Xeon).", "r²SCAN relaxation of the defect in the dipole's cell, with a search for lower electronic states, in our DFT code, 26 runs (673 atoms): 39 to 139 s each on one H100.", "relaxations with a learned potential, and not DFT, 19 runs (673 atoms): 9 to 60 s each on one shared H100.", "r²SCAN relaxation of the host after the guest has left, in the dipole's cell, with a search for lower electronic states, in our DFT code, 9 runs (672 atoms): 23 to 28 s each on one H100.", "HSE06 single point of the defect in the dipole's cell, with a search for lower electronic states, in our DFT code, 5 runs (673 atoms): 51 to 96 s each on one H100.", "HSE06 single point of the host alone in the dipole's cell, with a search for lower electronic states, in our DFT code (672 atoms): 36 s on one H200.", "r²SCAN relaxation of carriers that the clean core traps, in the dipole's cell, with a search for lower electronic states, in our DFT code, 10 runs (672 atoms): 602 to 3,922 s each on 16 vCPUs (AMD EPYC, Intel Xeon).", "HSE06 single point of carriers that the clean core traps, in the dipole's cell, with a search for lower electronic states, in our DFT code, 2 runs (672 atoms): 37 to 50 s each on one H200.", "r²SCAN relaxation of the host after the guest has left, in the dipole's cell, with a search for lower electronic states, in our DFT code (672 atoms): 1,086 s on 16 vCPUs (Intel Xeon).", "HSE06 single point of carriers that the clean core traps, in the dipole's cell, with a search for lower electronic states, in our DFT code, 4 runs (672 atoms): 1,436 to 2,015 s each on 32 vCPUs (Intel Xeon).", "dielectric-dependent r²SCAN hybrid single point of the defect in the dipole's cell, with a search for lower electronic states, in our DFT code (673 atoms): 190 s on one H100.", "dielectric-dependent r²SCAN hybrid single point of the host alone in the dipole's cell, with a search for lower electronic states, in our DFT code (672 atoms): 53 s on one H200.", "r²SCAN relaxation of the host alone in the perfect supercell, with a search for lower electronic states, in our DFT code (672 atoms): 371 s on 16 vCPUs (AMD EPYC).", "r²SCAN relaxation of the defect in the perfect supercell, with a search for lower electronic states, in our DFT code, 19 runs (673 atoms): 29 to 68 s each on one H100.", "HSE06 single point of the defect in the perfect supercell, with a search for lower electronic states, in our DFT code, 5 runs (673 atoms): 49 to 59 s each on one H100.", "HSE06 single point of the host alone in the perfect supercell, with a search for lower electronic states, in our DFT code (672 atoms): 45 s on one H200.", "dielectric-dependent r²SCAN hybrid single point of the defect in the perfect supercell, with a search for lower electronic states, in our DFT code (673 atoms): 75 s on one H100.", "dielectric-dependent r²SCAN hybrid single point of the host alone in the perfect supercell, with a search for lower electronic states, in our DFT code (672 atoms): 54 s on one H200."]}